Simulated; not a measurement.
{"formula": "SrAlB3O7", "space_group": "Cmme", "property": "electronic permittivity and Born charges", "method": {"name": "HSE06 perturbation theory, with the ions held, on the structure from r²SCAN", "program": "dft", "known_error": "In our tests of HSE06 on 19 crystals without moments, the electronic permittivity was typically 2% from the measured one, and at worst 35% too low."}, "notes": ["The indices and the reflectance, at normal incidence, hold well below the gap and above the vibrations, and the polarisability is by Clausius and Mossotti's relation. A single permittivity is a mean over directions, and the single index and the reflectance follow from the mean electronic permittivity. The principal indices are listed lowest first, and the birefringence is their spread.", "Tensors have x along a and y in the plane of a and b, and a Born tensor is that of the atom at its site's listed position, with a row for each direction of the field. An element's sites are numbered in the structure's order.", "The structure's stability wasn't tested in HSE06.", "The remaining notes are on the crystal's structure and ground state.", "The gap in r²SCAN is typically 20 to 30% too narrow, by our tests."], "values": {"electronic_permittivity": 2.96, "refractive_index": 1.72, "principal_refractive_indices": [1.717, 1.72, 1.727], "birefringence": 0.01, "reflectance_below_the_gap": 0.07, "electronic_polarisability_Å3_per_formula_unit": 9.98, "electronic_permittivity_tensor": [[2.96, 0, 0], [0, 2.98, 0], [0, 0, 2.95]], "born_charges_e": [{"site": "Sr", "mean": 2.59, "tensor": [[2.79, 0, -0.12], [0, 2.64, 0], [-0.07, 0, 2.34]]}, {"site": "Al", "mean": 3.0, "tensor": [[2.6, 0, 0], [0, 2.84, 0.1], [0, 0.06, 3.55]]}, {"site": "B1", "mean": 2.44, "tensor": [[2.88, 0, 0], [0, 2.32, 0], [0, 0, 2.11]]}, {"site": "B2", "mean": 2.46, "tensor": [[2.15, 0, 0], [0, 2.77, -0.03], [0, 0, 2.46]]}, {"site": "O1", "mean": -1.91, "tensor": [[-1.37, 0, 0], [0, -2.89, 0], [0, 0, -1.45]]}, {"site": "O2", "mean": -1.83, "tensor": [[-1.44, 0, 0], [0, -1.68, 0.14], [0, 0.12, -2.36]]}, {"site": "O3", "mean": -1.85, "tensor": [[-2.08, 0.42, -0.14], [0.41, -1.78, 0.05], [-0.1, 0.1, -1.68]]}]}, "structure": {"cell": {"a": 8.089, "b": 11.849, "c": 4.41}, "sites": [["Sr", "4e", 0.25, 0.25, 0], ["Al", "4c", 0, 0, 0], ["B", "4b", 0.25, 0, 0.5], ["B", "8m", 0, 0.1353, 0.4629], ["O", "4g", 0, 0.25, 0.3462], ["O", "8m", 0, 0.1282, 0.7779], ["O", "16o", 0.145, 0.072, 0.304]], "relaxed_in": "r²SCAN", "starting_structure": "a guess, made by putting other elements into another crystal's structure, and relaxing or resizing it with learned potentials"}, "ground_state": {"method": "r²SCAN", "program": "dft", "energy_above_hull_meV_per_atom": 0, "magnetic_order": "none"}, "run_times": {"this_property": ["HSE06 single point (24 atoms, 12 k-points): 12 s on 16 vCPUs (AMD EPYC).", "HSE06 DFPT permittivity and Born charges with their ground state (24 atoms, 12 k-points, further k-points of its own for the field's response): 39 s on 16 vCPUs (AMD EPYC).", "Together these used 14 vCPU-minutes."]}}